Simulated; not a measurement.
{"formula": "AgCu3Mn4O12", "space_group": "Im-3", "property": "optical response and colour of a metal", "method": {"name": "r²SCAN+U (U = 3 eV on Cu and 1.7 eV on Mn)", "program": "dft", "known_error": "In our tests on 21 metals, its reflectance near 633 nm missed the measured one by 4 percentage points in the median, but by 19 to 28 in copper, TiN and AuAl₂, and in an earlier test by 38 in VN."}, "notes": ["The spectrum is that of independent particles, without local fields or spin–orbit coupling. The free electrons' damping isn't calculated, but taken as 0.1 eV. The transitions between bands are smeared by 0.1 eV, and their lifetimes, which would smooth peaks and dips, are left out.", "A reflectance is a flat surface's at normal incidence, and the colour is that of its mirror reflection in daylight. They and ε are means over polarisations. The film is free-standing and has that mean ε, and the sunlight is AM1.5G. The sphere is far smaller than the wavelength, and a value for a range is a mean over photon energy. The dip is the lowest clear local minimum from 390 to 750 nm, and its place is only rough.", "These are the figures of the magnetic order that is given, and can change much with that order. The plasma energy and colour can be far off if the moments are false.", "The lowest plasmon is taken as the first energy at which ε₁ rises through zero with an ε₂ under 2, or under 5 if that zero is sharp. The strongest peak of energy loss can lie far higher.", "The remaining notes are on the crystal's structure and ground state.", "r²SCAN+U can choose the wrong magnetic order, or give one to a crystal that really has none."], "caution": "The crystal's structure or ground state is in some doubt; see the notes after the results.", "values": {"unscreened_plasma_energy_of_free_electrons_eV": 1.49, "lowest_plasmon_eV": 0.51, "interband_onset_eV": null, "width_of_clear_window_above_plasmon_eV": 0.0, "reflectance_percent": {"450 nm": 34, "550 nm": 32, "633 nm": 28, "650 nm": 28}, "permittivity_at_633_nm": {"ε1": 8.9, "ε2": 4.5}, "dip_in_reflectance": {"wavelength_nm": 700, "reflectance_percent": 27}, "interband_ε2": {"0.5 eV": 1.1, "0.75 eV": 3.0, "1 eV": 3.9, "1.25 eV": 3.5, "1.5 eV": 5.9, "2 eV": 4.5, "3 eV": 8.5, "5 eV": 6.5}, "colour_CIELAB": {"L*": 63, "a*": -2, "b*": -4, "C*": 5}, "sunlight_absorbed_by_an_opaque_piece_percent": 70, "daylight_through_a_10_nm_film_percent": 51, "absorption_of_a_small_sphere_in_water_um2_per_um3": {"400 to 700 nm": 9.4, "700 to 1350 nm": 3.9}, "mean_interband_ε2_from_800_to_2500_nm": 3.4}, "structure": {"cell": {"a": 7.208}, "sites": [["Ag", "2a", 0, 0, 0], ["Cu", "6b", 0, 0.5, 0.5], ["Mn", "8c", 0.25, 0.25, 0.25], ["O", "24g", 0, 0.186, 0.3059]], "relaxed_in": "r²SCAN+U (U = 3 eV on Cu and 1.7 eV on Mn)", "starting_structure": "a calculated one from the Alexandria database"}, "ground_state": {"method": "r²SCAN+U", "program": "dft", "energy_above_hull_meV_per_atom": 62, "magnetic_order": "ferrimagnetic"}, "notes_on_the_results": {"notes": ["With the transitions between bands, the lowest plasmon lies at 0.51 eV, where the mean ε₁ rises through zero and ε₂, with the free electrons' part, is 2.7. With such a loss a zero counts only if its width is under a fifth of its energy, and this one's width is 0.09 eV, which depends on the assumed damping.", "Up to 8 eV, the mean ε₂ of the transitions between bands has local peaks of 7.4 at 1.6 eV and 9.0 at 3.8 eV. It is already over 1 at 0.3 eV, the lowest energy that is looked at, so no onset is given. It is over 1 at the plasmon, so no clear window, in which it would stay under 1, opens there.", "Between 0.5 and 5 eV, a small sphere of it in water absorbs with its most prominent peak at 1.68 eV, where its cross-section for each volume is 7.1 μm² per μm³ and ε is 7.3 + 6.1i. By 5 eV that cross-section has risen further, to 61. The sphere's plasmon needs ε₁ near −3.5 and a small ε₂.", "The remaining notes are on the crystal's structure and ground state.", "The ground state's Fermi level lies about 0.2 eV below a gap of about 0.3 eV, with 1 hole between them for every 20 atoms.", "The crystal comes out as a metal with its U, which suits insulators: a U favours moments, and an order of charges or orbitals that would open a gap can be missed."]}, "run_times": {"this_property": ["r²SCAN+U single point with independent-particle optics (20 atoms, 8×8×8 k-mesh, 194 bands, k·p interpolation between the k-points, spin-polarised): 40 s on 16 vCPUs (AMD EPYC)."]}}